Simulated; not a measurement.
{"formula": "GaS", "space_group": "P-6m2", "property": "point defect", "of": {"defect": "S vacancy", "site": ["S", "2g", 0, 0, 0.3525]}, "method": {"name": "r²SCAN+rVV10 supercell at one k-point, searched from several starting structures in PBEsol, corrected for its size, and set against HSE06's band edges", "program": "VASP 6.6.1, with our DFT code for the band edges and the permittivity, and pydefect 0.10.1 for the correction", "known_error": "Seven anion vacancies' levels were 0.6 eV from measured ones on average; formation energies were 0.5 eV off for Schottky and Frenkel pairs, nearly all in halides, and a like calculation of neutral oxygen vacancies was 0.8 eV off."}, "notes": ["Charges from +2 to −2 were calculated, in a supercell of 56 atoms whose images lie 9.5 Å apart. There, at one mean-value k-point, away from Γ, VASP relaxed 16 defect structures with PBEsol, and then, with r²SCAN+rVV10, the best at each charge that the defect held. A relaxation stops, often at its first step in the second functional, once it is predicted to gain under 4 meV more in the first or 8 meV in the second, and that gain is counted. One that runs out of steps may have up to 50 meV left. The size correction (after Kumagai and Oba) uses a static permittivity of 5.4 to 9.5 by axis. Of two sites it is on the one that is lowest at a charge of 0, by 0.01 eV in PBEsol. Its other charges were started only there, and on another site its levels may differ.", "The remaining notes are on the crystal's structure and ground state.", "The gap in r²SCAN+rVV10 is typically 20 to 30% too narrow, by our tests."], "caution": "Some of these results are doubtful; see the notes after them.", "structure": {"cell": {"a": 3.58, "c": 15.522}, "sites": [["Ga", "2g", 0, 0, 0.0785], ["Ga", "2h", "1/3", "2/3", 0.4215], ["S", "2g", 0, 0, 0.3525], ["S", "2i", "2/3", "1/3", 0.1475]], "relaxed_in": "r²SCAN+rVV10", "starting_structure": "a calculated one from the Alexandria database"}, "values": {"host_band_gap_eV": 2.4, "stable_charges": [0, -1, -2], "transition_levels": [{"charges": "0/-1", "above_valence_band_eV": 1.67, "below_conduction_band_eV": 0.73}, {"charges": "-1/-2", "above_valence_band_eV": 2.15, "below_conduction_band_eV": 0.25}], "formation_energy_with_fermi_level_at_valence_band_top_eV": {"+2": 2.26, "+1": 1.82, "0": 1.59, "-1": 3.25, "-2": 5.4}, "formation_energy_with_fermi_level_in_mid_gap_eV": 1.59, "growth_for_these_energies": {"favours_the_defect": "most", "chemical_potentials_from_elements_at_0_K_eV": {"S": -1.55}, "in_equilibrium_with": ["elemental Ga"]}, "opposite_growth": {"chemical_potentials_from_elements_at_0_K_eV": {"S": -0.98}, "in_equilibrium_with": ["solid Ga₂S₃ from the Materials Project"], "adds_to_formation_energy_eV": 0.57}, "unpaired_electrons": {"0": 0, "-1": 1, "-2": 0}, "capture_of_a_carrier": {"charge_before": -1, "captures": "hole", "zero_phonon_line_eV": 1.67, "relaxation_energy_eV": 0.39, "mean_phonon_energy_meV": 25, "huang_rhys_factor": 15.5, "classical_barrier_to_nonradiative_capture_eV": 1.05, "emission_peak_if_radiative_eV": 1.28, "emission_width_at_300_K_eV": 0.35}}, "ground_state": {"method": "r²SCAN+rVV10", "program": "our DFT code", "energy_above_hull_meV_per_atom": 0, "magnetic_order": "none"}, "notes_on_the_results": {"notes": ["Aligned by the mean electrostatic potential, HSE06's valence-band top lies 0.29 eV below r²SCAN+rVV10's, and its conduction-band bottom 0.20 eV above r²SCAN+rVV10's, whose gap is 1.91 eV with the supercell's settings. Unless it is said below, a deep level stays put while those edges move, so its depth changes by that edge's shift.", "No positive state was found to be stable in the gap (though the crossing (+1/0) lies only 0.24 eV inside the valence band).", "At a charge of 0, its 3 nearest Ga (at first 2.33 Å away) move about 0.25 Å inwards. At a charge of −1, with one unpaired electron, its 3 nearest Ga (at first 2.33 Å away) move by 0.2 to 0.5 Å inwards. At a charge of −2, its 3 nearest Ga (at first 2.33 Å away) move by 0.2 to 0.8 Å inwards.", "At a charge of −1 the defect can capture a hole from the valence-band top, which frees 1.67 eV. The atoms then move, by 3.8 amu^½ Å in mass-weighted distance, and give 0.39 eV to phonons, so the emission peaks at 1.28 eV. Of that relaxation, 0.09 eV is the correction for the cell's size, mostly for the ions' polarisation beyond it. The motion and its forces are only those within the cell. By the forces that set off that motion, the phonons' mean energy is 25 meV, and so the Huang–Rhys factor is 15. That makes the band 0.23 eV wide at half its height in the cold, and 0.35 eV at 300 K. The two states' parabolas cross 1.1 eV up, which is the classical barrier to capture without light. Any error in HSE06's gap passes into these energies. Stiff modes rule the phonons' mean energy, so the Huang–Rhys factor is a lower bound. In our tests in GaN, this method's emission peaks were 0.15 to 0.9 eV too low.", "That near the conduction-band bottom, and at so high a charge, (−1/−2) may not lie in the gap at all, given the error of the correction for the cell's size.", "At a charge of +2 and +1, where it isn't stable, the last carriers may be the band's own, which only so small a cell holds near the defect."]}, "run_times": {"this_property": ["Our DFT code, r²SCAN single point, 2 runs (8 atoms): 7 s (98 k-points) and 10 s (363 k-points) on 4 vCPUs (AMD EPYC).", "Our DFT code, r²SCAN single point with band energies, 2 runs (8 atoms, 98 k-points): 8 s (bands at 12 k-points) and 11 s (bands at 53 k-points) on 4 vCPUs (AMD EPYC).", "Our DFT code, HSE06 single point with band energies (8 atoms, 98 k-points, bands at 3 k-points): 39 s on 16 vCPUs (AMD EPYC).", "Our DFT code, r²SCAN single point with band energies (8 atoms, 128 k-points, bands at 4 k-points): 9 s on 4 vCPUs (Intel Xeon).", "Our DFT code, r²SCAN DFPT Γ-point phonons, permittivity and Born charges with their ground state (8 atoms, 128 k-points, further k-points of its own for the field's response): 27 s on 16 vCPUs (AMD EPYC).", "pydefect, finite-size charge corrections, 17 runs: 2 to 3 s each on 4 vCPUs, summing to 41 s.", "Its runs, timed or not, include those on the perfect crystal, and any on an element, but not those behind its hull of competing phases."]}}